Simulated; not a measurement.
{"formula": "Na4PuMo4O16", "space_group": "I4_1/a", "property": "orbital make-up of the electronic states", "method": {"name": "r²SCAN+U (U = 1 eV on Pu and 2.7 eV on Mo), with Löwdin's projections of the states", "program": "dft", "known_error": "We haven't tested it with a U on an f shell, and without a U another choice of orbitals often changes a share by 10 to 60% of itself, and typically moves a centre by 0.1 eV, or by 0.3 for an early metal's d and 0.7 for a metal's p."}, "notes": ["The DFT code projects the states on free atoms' orbitals, made orthogonal by Löwdin's method, and our own script averages over energy, so counts and shares are approximate.", "A shell's centre is the mean energy of the middle 80% of its filled states, over all its element's atoms, and its marks are the means around their 10% and 90% points. Its count includes its share of the bonds, so a formally empty shell has one too.", "What a shell has below the lowest energy that is counted, as in the 2s bands of N, O and F, is left out, so its count can be short.", "Energies are from the valence-band top, and states are counted down to −12 eV. A shell may have gaps between its marks, so its centre is a mean and needn't be a level. Weight in a distant band can pull a mark far out, and the centre too.", "The U lowers the filled states of the shell that it acts on and raises the empty ones, so these figures depend on its size.", "In reality the 5f states of Pu are much changed by spin–orbit coupling and by correlation, which are left out, so their figures are only a rough guide.", "The shares of the highest filled and the lowest empty state are means over any states that are degenerate with them. Those within 0.3 eV can differ, since a flatter band nearby can outweigh that state.", "The rest of the states lies in shells that aren't named, such as most elements' outer s, or in no orbital, as between the atoms. Most metals' empty p shells aren't projected on, so their neighbours' counts and shares take in part of that weight.", "The d shell of Pu is wide enough to take in part of the neighbours' states, so its weight in the filled states can be too high.", "The remaining notes are on the crystal's structure and ground state.", "r²SCAN+U can choose the wrong magnetic order, or give one to a crystal that really has none."], "caution": "The crystal's structure or ground state is in some doubt; see the notes after the results.", "values": {"filled_shells": {"Pu 6d": {"electrons_per_atom": 1.3, "centre_eV": -3.4, "lower_mark_eV": -4.6, "upper_mark_eV": -1.2}, "Pu 5f": {"electrons_per_atom": 4.6, "centre_eV": -1.26, "lower_mark_eV": -3.1, "upper_mark_eV": -0.2}, "Mo 4d": {"electrons_per_atom": 3.4, "centre_eV": -3.64, "lower_mark_eV": -4.4, "upper_mark_eV": -2.6}, "O 2p": {"electrons_per_atom": 4.8, "centre_eV": -1.98, "lower_mark_eV": -4.0, "upper_mark_eV": -0.5}}, "shares_within_0.3_eV_of_the_valence_band_top_percent": {"O 2p": 80, "Pu 5f": 17, "Mo 4d": 1, "the rest": 2}, "shares_within_0.3_eV_of_the_conduction_band_bottom_percent": {"Pu 5f": 87, "O 2p": 8, "Mo 4d": 2, "Pu 6d": 1, "the rest": 2}, "shares_of_the_highest_filled_state_percent": {"O 2p": 68, "Pu 5f": 29, "the rest": 3}, "shares_of_the_lowest_empty_state_percent": {"Pu 5f": 89, "O 2p": 6, "Mo 4d": 3, "the rest": 2}, "other_spins_edge_below_the_valence_band_top_eV": 0.18, "other_spins_edge_above_the_conduction_band_bottom_eV": 0.93, "top_and_bottom_have_opposite_spins": false}, "structure": {"origin_choice": 2, "cell": {"a": 11.335, "c": 11.656}, "sites": [["Na", "16f", 0.1169, 0.0299, 0.3459], ["Pu", "4a", 0, 0.25, 0.125], ["Mo", "16f", 0.0895, 0.0678, 0.8717], ["O", "16f", 0.0406, 0.406, 0.7981], ["O", "16f", 0.0603, 0.364, 0.2814], ["O", "16f", 0.0842, 0.4253, 0.0557], ["O", "16f", 0.1793, 0.4567, 0.475]], "relaxed_in": "r²SCAN+U (U = 1 eV on Pu and 2.7 eV on Mo)", "starting_structure": "a calculated one from the Materials Project"}, "ground_state": {"method": "r²SCAN+U", "program": "dft", "energy_above_hull_meV_per_atom": 0, "magnetic_order": "ferromagnetic", "kind_of_order_is_decided_in_this_method": false}, "notes_on_the_results": {"notes": ["The remaining notes are on the crystal's structure and ground state.", "The ground state's moments on plutonium are the spins alone, without the orbital moments that spin–orbit coupling brings. The real moments on plutonium, and their order, may be quite different, or they may vanish.", "The magnetic order is undecided, since the lowest states are too close to rank with confidence.", "The gap depends on the order: in r²SCAN+U and on the same k-points, another state, with opposed spins and no net moment, has a gap that is 0.08 eV wider.", "An order of the f orbitals strains the crystal by up to 0.7% and shifts atoms by up to 0.04 Å, which is averaged out in the structure that is given.", "The electrons with a U may settle in several states, and this is the lowest that a search found in this cell."]}, "run_times": {"this_property": ["r²SCAN+U single point with density of states (50 atoms, 3×3×3 k-mesh, 7×7×7 k-mesh for the density of states, spin-polarised): 7.7 min on 16 vCPUs (AMD EPYC)."]}}